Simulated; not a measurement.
{"formula": "Ca2Ir4GeSi3", "space_group": "P-4m2", "property": "plasma frequency and Fermi velocity", "method": {"name": "r²SCAN", "program": "The DFT code and BoltzTraP2 26.3.1", "known_error": "In our tests on 28 metals, its plasma frequencies missed the measured ones by 13% in the median and were mostly too high, most of all in the magnets Fe and FeSn, at 1.7 and 2.6 times the measured."}, "notes": ["BoltzTraP2 interpolated the bands from 312 irreducible k-points. The sums over the Fermi surface are at 300 K, without spin–orbit coupling. The plasma frequency is Drude's, unscreened. All electrons are taken to have one mean free path λ, which isn't calculated. Correlations that make electrons heavier are left out."], "structure": {"cell": {"a": 4.14, "c": 9.917}, "sites": [["Ca", "2g", 0, 0.5, 0.2496], ["Ir", "1a", 0, 0, 0], ["Ir", "1b", 0.5, 0.5, 0], ["Ir", "2g", 0, 0.5, 0.6323], ["Ge", "1c", 0.5, 0.5, 0.5], ["Si", "1d", 0, 0, 0.5], ["Si", "2g", 0, 0.5, 0.8749]], "relaxed_in": "r²SCAN", "starting_structure": "a calculated one from the Alexandria database"}, "values": {"plasma_frequency_eV": 4.05, "rms_fermi_velocity_1e5_m_per_s": 4.98, "resistivity_times_mean_free_path_1e-16_ohm_m2": 16.5, "lowest_plasma_frequency_eV": 2.03, "highest_plasma_frequency_eV": 4.74, "resistivity_times_mean_free_path_along_best_axis_1e-16_ohm_m2": 12.2, "resistivity_times_mean_free_path_along_worst_axis_1e-16_ohm_m2": 54.1}, "ground_state": {"method": "r²SCAN", "program": "dft", "energy_above_hull_meV_per_atom": 53, "magnetic_order": "none"}, "notes_on_the_results": {"notes": ["The plasma frequency is 4.74 eV in the ab plane and 2.03 along c, with a root mean square of 4.05. On their own k-mesh, these sums have 0.43 states per eV and atom at the Fermi level.", "The resistivity times λ is 12.2 × 10⁻¹⁶ Ω m² in the ab plane and 54.1 along c, with a harmonic mean of 16.5."]}, "run_times": {"this_property": ["r²SCAN single point with band energies (10 atoms, 256 k-points, bands at 56 k-points): 24 s on 4 vCPUs (AMD EPYC).", "r²SCAN single point with band energies, 4 runs (10 atoms, 256 k-points): from 12 s (bands at 126 k-points) to 20 s (bands at 320 k-points) on 16 vCPUs (AMD EPYC), summing to 64 s.", "BoltzTraP2, band interpolation and Boltzmann transport, 3 runs (10 atoms): from 5 s (7 bands, 56 irreducible k-points) to 7 s (9 bands, 312 irreducible k-points) on 4 vCPUs (AMD EPYC), summing to 17 s.", "Together these used 20 vCPU-minutes."]}}